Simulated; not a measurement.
{"formula": "CdZnO2", "space_group": "Pna2_1", "property": "point defect", "of": {"defect": "Al on Zn's site"}, "method": {"name": "r²SCAN supercell at one k-point, searched from several starting structures in PBEsol, relaxed in VASP, given its energies by single points in our DFT code, corrected for its size, and set against HSE06's band edges", "program": "VASP 6.6.1 for the supercells' structures, with our DFT code for their energies, our DFT code for the band edges and the permittivity, and pydefect 0.10.1 for the correction", "known_error": "Twenty donors' levels were 0.15 eV from measured ones on average, but the seven deeper than 0.1 eV were 0.4 off and the worst 1.4; formation energies were 0.5 eV off for Schottky and Frenkel pairs, nearly all in halides, and a like calculation of neutral oxygen vacancies was 0.8 eV off. All those tests but the oxygen vacancies' had VASP's energies for the supercells, and not our DFT code's. The cells weren't relaxed again in our DFT code, which would usually change the energies only slightly."}, "notes": ["O₂ is taken as no richer than at 1000 K and 1 bar, and all else is at 0 K.", "Only the nearest neighbours are listed, so longer bonds may be left out.", "The remaining notes are on the crystal's structure and ground state.", "The gap of an oxide of Zn, Cd, In or tetravalent Sn in r²SCAN is often half the real one."], "caution": "Some of these results are doubtful; see the notes after them.", "structure": {"cell": {"a": 5.896, "b": 6.891, "c": 5.452}, "sites": [["Cd", "4a", 0.0898, 0.1229, 0], ["Zn", "4a", 0.0765, 0.6266, 0.0028], ["O", "4a", 0.0614, 0.6076, 0.3634], ["O", "4a", 0.1004, 0.1423, 0.4069]], "relaxed_in": "r²SCAN", "starting_structure": "a calculated one from the Alexandria database"}, "values": {"host_band_gap_eV": 1.6, "stable_charges": [1, 0], "further_charges_may_be_stable": true, "transition_levels": [{"charges": "+1/0", "above_valence_band_eV": 1.58, "below_conduction_band_eV": 0.02, "kind": "shallow donor"}], "formation_energy_with_fermi_level_at_valence_band_top_eV": {"+1": -2.06, "0": -0.48}, "formation_energy_with_fermi_level_in_mid_gap_eV": -1.26, "growth_for_these_energies": {"favours_the_defect": "most", "chemical_potentials_from_elements_at_0_K_eV": {"Al": -4.73, "Zn": -0.76}, "in_equilibrium_with": ["the phases into which the crystal would decompose, in its place", "elemental Cd", "solid CdO from the Materials Project", "solid ZnO from the Materials Project", "solid ZnAl₂O₄ from the Materials Project"]}}, "ground_state": {"method": "r²SCAN", "program": "our DFT code", "energy_above_hull_meV_per_atom": 41, "magnetic_order": "none"}, "notes_on_the_results": {"notes": ["Its formation energy is below zero at every Fermi level, so either the crystal takes up this defect in bulk, or a competing phase that would limit it isn't listed.", "Charges from +1 to −1 were calculated, in a supercell of 64 atoms whose images lie 10.6 Å apart. There, at one mean-value k-point, away from Γ, VASP relaxed ten defect structures with PBEsol, and then, with r²SCAN, the best at each charge that the defect held. A relaxation stops, often at its first step in the second functional, once it is predicted to gain under 4 meV more in the first or 8 meV in the second, and that gain is counted. One that runs out of steps may have up to 50 meV left. The size correction (after Kumagai and Oba) uses a static permittivity of 10.1 to 11.1 by axis, from our DFT code's perturbation theory with r²SCAN. That functional gives this crystal a direct gap of only 0.48 eV, so the permittivity is a rough one, from a coarse k-mesh that avoids the points of high symmetry.", "Aligned by the mean electrostatic potential, HSE06's valence-band top lies 0.81 eV below r²SCAN's, and its conduction-band bottom 0.32 eV above r²SCAN's, whose gap is 0.47 eV with the supercell's settings. Unless it is said below, a deep level stays put while those edges move, so its depth changes by that edge's shift.", "The formation energies and levels are from single points in our DFT code with r²SCAN, at the same k-point, on the structures that VASP relaxed: the perfect cell's and the defect's at a charge of +1. The elements' energies are our DFT code's too, as the chemical potentials are. The structures, the spins, the orbitals that decide which states count and the band masses are VASP's. So are r²SCAN's own gap and band edges above.", "The level (+1/0) is shallow: no deeper state of its electron was found by a search that began in PBEsol, and a hydrogen-like model with a calculated band mass of 0.13 free-electron masses binds it by roughly 0.017 eV.", "At a charge of +1, it has 4 O at 1.80 Å, where Zn had 4 O at 1.97 Å.", "These energies put the crystal 41 meV per atom above its competing phases of other formulas, so it is taken as level with them, which narrows the chemical potentials' range or fixes them.", "At a charge of −1 the extra electrons spread widely from each of the search's usual starting structures that settled in PBEsol, whose conduction band lies too low. So four distorted starting structures were relaxed again at a k-point where that band lies 0.91 eV higher. None gave a settled structure with those electrons localised in the gap. A DX centre isn't ruled out.", "The remaining notes are on the crystal's structure and ground state.", "Learned potentials relaxed some other structures of this formula and put them higher, and DFT didn't calculate them, so one may still be lower."]}, "run_times": {"this_property": ["Our DFT code, r²SCAN single point (16 atoms, 48 k-points): 11 s on 4 vCPUs (AMD EPYC).", "Our DFT code, HSE06 single point (16 atoms, 90 k-points): 1.8 min on 16 vCPUs (AMD EPYC).", "Our DFT code, r²SCAN single point with band energies (16 atoms, 108 k-points, bands at 4 k-points): 20 s on 4 vCPUs (AMD EPYC).", "Our DFT code, r²SCAN DFPT permittivity and Born charges with their ground state (16 atoms, 32 k-points): 2.6 min on 16 vCPUs (AMD EPYC).", "Our DFT code, r²SCAN DFPT Γ-point phonons with their ground state (16 atoms, 32 k-points): 14 min on 16 vCPUs (AMD EPYC).", "pydefect, finite-size charge corrections, 9 runs: 2 to 3 s each on 4 vCPUs, summing to 19 s.", "Our DFT code, r²SCAN single point, 2 runs (64 atoms, 1 k-point): 24 s (charged cell) and 25 s on 4 vCPUs (Intel Xeon).", "Its runs, timed or not, include those on the perfect crystal, and any on an element, but not those behind its hull of competing phases."]}}